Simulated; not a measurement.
{"formula": "Ba2AgSn", "space_group": "P2_1/m", "property": "Bader charges", "method": {"name": "r²SCAN, with Bader's analysis of the density", "program": "our DFT code", "known_error": "In our tests on over 100 crystals, our DFT code's and VASP's mean charges of an element differed by 0.01 e in the median, and by about 0.3 e at most, in perchlorates, where our DFT code's match a calculation with all the electrons."}, "notes": ["A Bader charge is not an oxidation state: in a salt it's usually smaller, and in an alloy it also counts how the atoms share the space.", "Our own script averages the atoms' charges, and gives any maximum of the density on a bond between two like atoms of a non-metal or metalloid to those atoms.", "Electrons between the atoms, as in an electride, count as an atom's unless the density has a maximum there.", "The values leave out spin–orbit coupling."], "values": {"mean_charges_e": {"Ba": 1.18, "Ag": -0.95, "Sn": -1.41}, "mean_basin_volumes_Å3": {"Ba": 33.9, "Ag": 38.5, "Sn": 48.8}}, "structure": {"cell": {"a": 6.791, "b": 5.04, "c": 9.679, "beta": 110.58}, "sites": [["Ba", "2e", 0.2063, 0.25, 0.4264], ["Ba", "2e", 0.7118, 0.25, 0.9345], ["Ag", "2e", 0.1787, 0.25, 0.7763], ["Sn", "2e", 0.6404, 0.25, 0.2835]], "relaxed_in": "r²SCAN", "starting_structure": "a calculated one from the Alexandria database"}, "ground_state": {"method": "r²SCAN", "program": "our DFT code", "energy_above_hull_meV_per_atom": 79, "magnetic_order": "none"}, "run_times": {"this_property": ["Our DFT code, r²SCAN single point with Bader charges (8 atoms, 270 k-points): 20 s on 16 vCPUs (Intel Xeon)."]}}